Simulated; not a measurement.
{"formula": "C15H12N4", "space_group": "P-1", "property": "refractive index and optical absorption", "method": {"name": "r²SCAN+rVV10 by independent particles, moved to HSE06's gap, without excitons, local fields, phonons or spin–orbit coupling", "program": "dft", "known_error": "In our tests on three crystals of molecules or rare-gas atoms the refractive index was 6 to 9% too high, partly because their relaxed cells are denser than the measured ones."}, "notes": ["Local fields, which are strong in a molecule or a molecular ion, would lower the index most along its bonds, and can halve the birefringence.", "The onsets rest on HSE06's gap, which is too narrow in such crystals, and leave out excitons, which lower a real edge and so take back much of that error, or reverse it. In our two tests, that gap lay 0.3 and 0.4 eV above the measured edge of absorption.", "Coordinates of k are in the reciprocal axes of the conventional cell.", "The remaining notes are on the crystal's structure and ground state.", "In a crystal of molecules, the gap in r²SCAN+rVV10 was typically 35 to 45% narrower than by G₀W₀ in our tests."], "structure": {"cell": {"a": 6.606, "b": 8.788, "c": 10.667, "alpha": 90.37, "beta": 103.27, "gamma": 99.64}, "sites": [["C", "2i", 0, 0.0255, 0.2505], ["C", "2i", 0.2023, 0.1467, 0.2854], ["C", "2i", 0.2052, 0.9084, 0.785], ["C", "2i", 0.2279, 0.2532, 0.1787], ["C", "2i", 0.232, 0.8065, 0.679], ["C", "2i", 0.2433, 0.1979, 0.0591], ["C", "2i", 0.2374, 0.65, 0.6956], ["C", "2i", 0.2359, 0.4118, 0.195], ["C", "2i", 0.2571, 0.2997, 0.9609], ["C", "2i", 0.253, 0.8638, 0.56], ["C", "2i", 0.2536, 0.5037, 0.0909], ["C", "2i", 0.2616, 0.561, 0.5933], ["C", "2i", 0.2699, 0.4002, 0.6101], ["C", "2i", 0.2692, 0.6677, 0.1071], ["C", "2i", 0.2772, 0.7648, 0.4643], ["H", "2i", 0.0059, 0.0492, 0.6686], ["H", "2i", 0.0091, 0.9516, 0.1701], ["H", "2i", 0.208, 0.2144, 0.3728], ["H", "2i", 0.2116, 0.8437, 0.8725], ["H", "2i", 0.2275, 0.5977, 0.7866], ["H", "2i", 0.2437, 0.0759, 0.0426], ["H", "2i", 0.2321, 0.4642, 0.2869], ["H", "2i", 0.2655, 0.2581, 0.8665], ["H", "2i", 0.2532, 0.9855, 0.5431], ["H", "2i", 0.2957, 0.8075, 0.3716], ["H", "2i", 0.3383, 1.0052, 0.806], ["H", "2i", 0.3362, 0.085, 0.3066], ["N", "2i", 0.2601, 0.4508, 0.9739], ["N", "2i", 0.2769, 0.2711, 0.6264], ["N", "2i", 0.2805, 0.6146, 0.4785], ["N", "2i", 0.286, 0.8001, 0.1218]], "relaxed_in": "r²SCAN+rVV10", "starting_structure": "a measured one from the Crystallography Open Database"}, "values": {"refractive_index_at_long_wavelengths": 1.79, "electronic_permittivity": 3.2, "refractive_index_at_589_nm": 1.84, "refractive_index_at_589_nm_by_polarisation": {"nearly perpendicular to the bc plane": 1.53, "at 6° from c": 1.85, "along b": 2.09}, "birefringence_at_long_wavelengths": 0.499, "birefringence_at_589_nm": 0.562, "abbe_number": 22, "onset_of_direct_absorption_at_1_per_μm_eV": 4.62, "onset_above_band_gap_eV": 0.13, "onset_of_direct_absorption_at_10_per_μm_eV": 4.86, "direct_absorption_at_589_nm_per_μm": 0, "efficiency_of_an_ideal_solar_cell_0.5_μm_thick_by_direct_absorption_percent": 0.0}, "ground_state": {"method": "r²SCAN+rVV10", "program": "dft", "energy_above_hull_meV_per_atom": 247, "magnetic_order": "none"}, "notes_on_the_results": {"notes": ["Every transition is moved up by 0.86 eV, which makes the least direct gap 4.52 eV, as in HSE06. The band gap in HSE06 is 4.49 eV, and without phonons nothing is absorbed between the two.", "The transition across r²SCAN+rVV10's least direct gap, at the zone-boundary point k = (0, 0.5, 0), is forbidden or nearly so: its Kane energy 2|p|²/m is under 0.01 eV. The first transition at that point whose mean Kane energy is 1 eV or more lies 0.43 eV higher.", "Some polarisation reaches 1 per μm at 4.59 eV, and at 4.72 eV all of them do, a spread of 0.13 eV. The first polarisation lies at 27° from c and the last at 16° from a, 90° apart.", "Up to 12 eV, the mean ε₂, smoothed by 0.1 eV, has 5 peaks, of which the lowest in energy and the most prominent are 6.8 at 5.3 eV, 3.3 at 6.0 eV, 1.5 at 8.7 eV and 2.7 at 9.3 eV.", "The remaining notes are on the crystal's structure and ground state.", "Its volume ends 7% smaller than in the measured structure from which it began. The calculation leaves out thermal and zero-point expansion."]}, "run_times": {"this_property": ["HSE06 single point with band energies (62 atoms, 12 k-points, bands at 6 k-points): 47 s on 16 vCPUs (Intel Xeon).", "r²SCAN+rVV10 single point with independent-particle optics (62 atoms, 32 k-points, 238 bands, k·p interpolation between the k-points): 83 s on 16 vCPUs (Intel Xeon).", "r²SCAN+rVV10 single point with independent-particle optics (62 atoms, 32 k-points, 1 k-point for the optics, 93 empty bands): 30 s on 16 vCPUs (AMD EPYC).", "Together these used 43 vCPU-minutes."]}}